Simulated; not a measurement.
{"formula": "Mn2(CO3)3", "space_group": "P1", "property": "Bader charges", "method": {"name": "r²SCAN+U (U = 1.7 eV on Mn), with Bader's analysis of the density", "program": "our DFT code", "known_error": "In our tests on over 100 crystals, our DFT code's and VASP's mean charges of an element differed by 0.01 e in the median, and by about 0.3 e at most, in perchlorates, where our DFT code's match a calculation with all the electrons."}, "notes": ["Sites are numbered by element in the order of the structure's list, and are given only where an element's atoms differ by 0.05 e or more.", "A Bader charge is not an oxidation state: in a salt it's usually smaller, and in an alloy it also counts how the atoms share the space.", "Our own script averages the atoms' charges, and gives any maximum of the density on a bond between two like atoms of a non-metal or metalloid to those atoms.", "The remaining notes are on the crystal's structure and ground state.", "In our tests on oxides, the gap in r²SCAN with a U missed measured ones by 0.5 eV on average, and was about as often too wide as too narrow.", "r²SCAN+U can choose the wrong magnetic order, or give one to a crystal that really has none.", "With a U, an order of the d orbitals can distort a crystal far more than it really does."], "caution": "The crystal's structure or ground state is in some doubt; see the notes after the results.", "structure": {"cell": {"a": 7.525, "b": 7.559, "c": 7.578, "alpha": 107.67, "beta": 105.69, "gamma": 106.74}, "sites": [["Mn", "1a", 0, 0, 0], ["Mn", "1a", 0.0671, 0.3939, 0.5435], ["Mn", "1a", 0.3858, 0.5154, 0.0641], ["Mn", "1a", 0.5212, 0.0539, 0.381], ["C", "1a", 0.1697, 0.7571, 0.9546], ["C", "1a", 0.3174, 0.6796, 0.4288], ["C", "1a", 0.4305, 0.3197, 0.6812], ["C", "1a", 0.6784, 0.4182, 0.3228], ["C", "1a", 0.7701, 0.9373, 0.1558], ["C", "1a", 0.9338, 0.1368, 0.7487], ["O", "1a", 0.0515, 0.7904, 0.8247], ["O", "1a", 0.1127, 0.2084, 0.8951], ["O", "1a", 0.2096, 0.5993, 0.893], ["O", "1a", 0.2367, 0.8795, 0.1389], ["O", "1a", 0.2548, 0.2682, 0.5489], ["O", "1a", 0.257, 0.6319, 0.5565], ["O", "1a", 0.2643, 0.5392, 0.2539], ["O", "1a", 0.4268, 0.8648, 0.4865], ["O", "1a", 0.4892, 0.4264, 0.8682], ["O", "1a", 0.5427, 0.237, 0.2569], ["O", "1a", 0.5576, 0.2624, 0.6257], ["O", "1a", 0.6223, 0.8861, 0.206], ["O", "1a", 0.6282, 0.543, 0.2613], ["O", "1a", 0.7949, 0.0005, 0.7518], ["O", "1a", 0.8081, 0.8028, 0.0397], ["O", "1a", 0.8581, 0.48, 0.4446], ["O", "1a", 0.8927, 0.1227, 0.2063], ["O", "1a", 0.8987, 0.1986, 0.6071]], "relaxed_in": "r²SCAN+U (U = 1.7 eV on Mn)", "starting_structure": "a calculated one from the Alexandria database"}, "values": {"mean_charges_e": {"Mn": 1.89, "C": 2.4, "O": -1.22}, "charges_of_unlike_sites_e": {"Mn1": 1.82, "Mn2": 1.92, "Mn3": 1.91, "Mn4": 1.92, "C1": 2.38, "C2": 2.42, "C3": 2.42, "C4": 2.42, "C5": 2.37, "C6": 2.36, "O1": -1.17, "O2": -1.24, "O3": -1.26, "O4": -1.3, "O5": -1.23, "O6": -1.19, "O7": -1.22, "O8": -1.22, "O9": -1.22, "O10": -1.21, "O11": -1.19, "O12": -1.27, "O13": -1.19, "O14": -1.22, "O15": -1.13, "O16": -1.24, "O17": -1.22, "O18": -1.25}, "mean_basin_volumes_Å3": {"Mn": 8.9, "C": 3.3, "O": 15.0}}, "ground_state": {"method": "r²SCAN+U", "program": "our DFT code", "energy_above_hull_meV_per_atom": 70, "magnetic_order": "antiferromagnetic"}, "notes_on_the_results": {"notes": ["The basins leave out 10% of the cell, where the density is under 0.001 electrons per bohr³.", "The remaining notes are on the crystal's structure and ground state.", "The crystal's relaxation began in space group R3 with 28 atoms in the primitive cell, and didn't keep that symmetry."]}, "run_times": {"this_property": ["Our DFT code, r²SCAN+U single point with Bader charges (56 atoms, 96 k-points, spin-polarised): 7.5 min on 16 vCPUs (Intel Xeon)."]}}